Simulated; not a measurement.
{"formula": "Cs3Na3CdCl8", "space_group": "R-3m", "property": "effective masses", "method": {"name": "r²SCAN+rVV10 without spin–orbit coupling or phonons, as the bare bands' conductivity masses, averaged over each edge's carriers at 300 K", "program": "The DFT code and BoltzTraP2 26.3.1", "known_error": "We have no test on bands as narrow as its holes', whose masses depend strongly on the functional, and whose real carriers often hop as small polarons, while in our tests the electrons' masses of 12 semiconductors were 8% off HSE06's."}, "notes": ["A carrier's mass is the harmonic mean over directions.", "The distance to the next band is the least at one k-point, among the states within 0.1 eV of the edge.", "Coordinates of k are in the reciprocal axes of the conventional cell.", "The remaining notes are on the crystal's structure and ground state.", "The gap of a halide in r²SCAN+rVV10 is typically 25 to 35% too narrow, by our tests."], "structure": {"cell": {"a": 8.229, "c": 23.535}, "sites": [["Cs", "9d", 0.5, 0, 0.5], ["Na", "9e", 0.5, 0, 0], ["Cd", "3a", 0, 0, 0], ["Cl", "6c", 0, 0, 0.2692], ["Cl", "18h", 0.1571, 0.8429, 0.0616]], "relaxed_in": "r²SCAN+rVV10", "starting_structure": "a calculated one from the Alexandria database"}, "values": {"electron_mass_mₑ": 0.52, "electron_masses_by_direction_mₑ": {"in the ab plane": 0.51, "along c": 0.55}, "electron_density_of_states_mass_mₑ": 0.51, "effective_density_of_conduction_states_at_300_K_per_cm3": 9.2e+18, "conduction_bottom_at": "Γ", "distance_to_the_next_conduction_band_eV": 0.82, "hole_mass_mₑ": 9.2, "hole_masses_by_direction_mₑ": {"in the ab plane": 6.6, "along c": 42}, "hole_density_of_states_mass_mₑ": 13, "effective_density_of_valence_states_at_300_K_per_cm3": 1.2e+21, "valence_top_at": "zone-boundary point k = (0, 0.5, 1)", "distance_to_the_next_valence_band_eV": 0.0}, "ground_state": {"method": "r²SCAN+rVV10", "program": "dft", "energy_above_hull_meV_per_atom": 69, "magnetic_order": "none"}, "run_times": {"this_property": ["r²SCAN+rVV10 single point with band energies, 5 runs (15 atoms, 25 k-points): from 10 s (bands at 44 k-points) to 55 s (bands at 320 k-points) on 16 vCPUs (Intel Xeon), summing to 2.5 min.", "BoltzTraP2, band interpolation and Boltzmann transport (15 atoms, 12 bands, 153 irreducible k-points): 5 s on 4 vCPUs (AMD EPYC).", "Together these used 41 vCPU-minutes."]}}